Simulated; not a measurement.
{"formula": "FeGa2SnO6", "space_group": "P1", "property": "orbital make-up of the electronic states", "method": {"name": "r²SCAN+U (U = 2.5 eV on Fe), with Löwdin's projections of the states", "program": "our DFT code", "known_error": "In our tests on eleven compounds of Cr to Ni, VASP's U, which acts on other orbitals than our DFT code's, gave the d states 1 to 9 points more of the valence edge, in one made the lowest empty state another band's, and moved the d states' centre up by up to 0.4 eV and the anion's p down by up to 0.6 in the five where those were compared, while another choice of orbitals often changes a share by 10 to 60% of itself."}, "notes": ["Our DFT code projects the states on free atoms' orbitals, made orthogonal by Löwdin's method, and our own script averages over energy, so counts and shares are approximate.", "A shell's centre is the mean energy of the middle 80% of its filled states, over all its element's atoms, and its marks are the means around their 10% and 90% points. Its count includes its share of the bonds, so a formally empty shell has one too.", "What a shell has below the lowest energy that is counted, as in the 2s bands of N, O and F, is left out, so its count can be short.", "Energies are from the valence-band top, and states are counted down to −12 eV, or −17 for Ga 4s and Sn 5s. A shell may have gaps between its marks, so its centre is a mean and needn't be a level. Weight in a distant band can pull a mark far out, and the centre too.", "The U lowers the filled states of the shell that it acts on and raises the empty ones, so these figures depend on its size.", "The shares of the highest filled and the lowest empty state are means over any states that are degenerate with them. Those within 0.3 eV can differ, since a flatter band nearby can outweigh that state.", "These states are calculated without spin–orbit coupling, which would split Sn 5p.", "The remaining notes are on the crystal's structure and ground state.", "In our tests on oxides, the gap in r²SCAN with a U missed measured ones by 0.5 eV on average, and was about as often too wide as too narrow.", "r²SCAN+U can choose the wrong magnetic order, or give one to a crystal that really has none."], "caution": "Some of these results are doubtful; see the notes after them.", "values": {"filled_shells": {"Fe 3d": {"electrons_per_atom": 6.2, "centre_eV": -3.31, "lower_mark_eV": -6.0, "upper_mark_eV": -0.3}, "Ga 4s": {"electrons_per_atom": 0.5, "centre_eV": -7.69, "lower_mark_eV": -8.9, "upper_mark_eV": -4.9}, "Ga 4p": {"electrons_per_atom": 0.8, "centre_eV": -5.61, "lower_mark_eV": -7.6, "upper_mark_eV": -3.6}, "Sn 5s": {"electrons_per_atom": 0.6, "centre_eV": -8.22, "lower_mark_eV": -8.8, "upper_mark_eV": -5.4}, "Sn 5p": {"electrons_per_atom": 0.9, "centre_eV": -5.71, "lower_mark_eV": -7.3, "upper_mark_eV": -3.7}, "O 2p": {"electrons_per_atom": 5.0, "centre_eV": -4.39, "lower_mark_eV": -7.5, "upper_mark_eV": -2.5}}, "shares_within_0.3_eV_of_the_valence_band_top_percent": {"Fe 3d": 91, "O 2p": 7, "the rest": 1}, "shares_within_0.3_eV_of_the_conduction_band_bottom_percent": {"Ga 4s": 28, "Sn 5s": 18, "O 2p": 9, "Sn 5p": 3, "Ga 4p": 2, "the rest": 41}, "shares_of_the_highest_filled_state_percent": {"Fe 3d": 90, "O 2p": 8, "the rest": 1}, "shares_of_the_lowest_empty_state_percent": {"Ga 4s": 29, "Sn 5s": 19, "O 2p": 5, "Sn 5p": 2, "the rest": 45}, "other_spins_edge_below_the_valence_band_top_eV": 1.1, "other_spins_edge_above_the_conduction_band_bottom_eV": 0.13, "top_and_bottom_have_opposite_spins": true}, "structure": {"cell": {"a": 5.134, "b": 5.171, "c": 5.454, "alpha": 117.47, "beta": 90.78, "gamma": 119.6}, "sites": [["Fe", "1a", 0, 0, 0], ["Ga", "1a", 0.2194, 0.4337, 0.6461], ["Ga", "1a", 0.7201, 0.4366, 0.1453], ["Sn", "1a", 0.5096, 0.0122, 0.5159], ["O", "1a", 0.1001, 0.5277, 0.3406], ["O", "1a", 0.3372, 0.2508, 0.8301], ["O", "1a", 0.4271, 0.24, 0.3302], ["O", "1a", 0.5888, 0.9072, 0.8305], ["O", "1a", 0.8188, 0.9097, 0.3389], ["O", "1a", 0.9246, 0.4998, 0.8301]], "relaxed_in": "r²SCAN+U (U = 2.5 eV on Fe)", "starting_structure": "a calculated one from the Alexandria database"}, "ground_state": {"method": "r²SCAN+U", "program": "our DFT code", "energy_above_hull_meV_per_atom": 63, "magnetic_order": "ferromagnetic", "kind_of_order_is_decided_in_this_method": false}, "notes_on_the_results": {"notes": ["The rest of the states lies in shells that aren't named, such as most elements' outer s, or in no orbital, as between the atoms. At the conduction-band bottom it is so large that the named shells are a poor description. Most metals' empty p shells aren't projected on, so their neighbours' counts and shares take in part of that weight.", "The remaining notes are on the crystal's structure and ground state.", "The magnetic order is undecided, since the lowest states are too close to rank with confidence.", "The gap depends on the order: in r²SCAN+U and on the same k-points, another state, with opposed spins and no net moment, has a gap that is 0.07 eV wider.", "The electrons with a U may settle in several states, and this is the lowest that a search found in this cell."]}, "run_times": {"this_property": ["Our DFT code, r²SCAN+U single point with density of states (10 atoms, 392 k-points, 2,340-point k-mesh for the density of states, spin-polarised): 2.5 min on 16 vCPUs (AMD EPYC)."]}}